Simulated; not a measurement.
{"formula": "BaSm2PtO5", "space_group": "P4/mbm", "property": "electric field gradients and quadrupole couplings", "method": {"name": "r²SCAN", "program": "our DFT code", "known_error": "In our tests on 74 crystals, 83 quadrupole couplings of various elements lay typically 10% from the measured ones, and within 25% four times in five, though small ones can be far off."}, "notes": ["The gradients are for atoms at rest. Vzz is the tensor's principal value of largest size. A coupling is the size of eQVzz/h, for the isotope's tabulated quadrupole moment Q (Stone, IAEA, INDC(NDS)-0833, 2021). A site's number counts its element's sites in the structure's order.", "Spin–orbit coupling is left out, which can move the gradients at and beside Pt. In our tests it moved some heavy elements' by next to nothing, and Bi's in Bi₂Se₃ by over half.", "Any hyperfine field from the 4f moments of Sm is left out.", "The remaining notes are on the crystal's structure and ground state.", "Sm is calculated as trivalent, with its 4f electrons held in the core, so their moment and levels are left out. Its PAW file is pslibrary's, regenerated with an added f projector that was set by agreement with VASP.", "Sm's empty 4f level may really lie below the conduction band, and narrow the gap.", "The gap in r²SCAN is usually too narrow, unless a real 4f level lies inside it.", "With spin–orbit coupling a gap in r²SCAN is usually too narrow, so it needn't be nearer the real one than the gap without.", "The ground state's values with spin–orbit coupling are our DFT code's without it, plus the changes that VASP finds in r²SCAN, since our DFT code can't add it with our PAW files that hold 4f electrons in the core."], "caution": "The crystal's structure or ground state is in some doubt; see the notes after the results.", "values": {"sites": {"Ba": {"Vzz_1e21_V_per_m2": -5.69, "asymmetry": 0.0, "isotope": "137Ba", "quadrupole_coupling_size_MHz": 32.5, "highest_NQR_line_MHz": 16.2}, "Sm": {"Vzz_1e21_V_per_m2": null}, "Pt": {"Vzz_1e21_V_per_m2": null}, "O1": {"Vzz_1e21_V_per_m2": -0.65, "asymmetry": 0.0, "Vzz_axis": "along c", "isotope": "17O", "quadrupole_coupling_size_MHz": 0.401, "highest_NQR_line_MHz": 0.12}, "O2": {"Vzz_1e21_V_per_m2": 8.27, "asymmetry": 0.04, "Vzz_axis": "towards a neighbouring Pt", "isotope": "17O", "quadrupole_coupling_size_MHz": 5.12, "highest_NQR_line_MHz": 1.53}}}, "structure": {"cell": {"a": 6.683, "c": 5.915}, "sites": [["Ba", "2a", 0, 0, 0], ["Sm", "4h", 0.1734, 0.6734, 0.5], ["Pt", "2d", 0, 0.5, 0], ["O", "2b", 0, 0, 0.5], ["O", "8k", 0.3603, 0.8603, 0.256]], "relaxed_in": "r²SCAN", "starting_structure": "a measured one from the Crystallography Open Database"}, "ground_state": {"method": "r²SCAN", "program": "our DFT code", "energy_above_hull_meV_per_atom": 0, "magnetic_order_without_4f_moments": "none"}, "notes_on_the_results": {"notes": ["In 10²¹ V/m², Vzz comes out as +10.0 (asymmetry 0.00) at Sm. That isn't given as a value, since the 4f electrons are frozen as a round shell, which leaves out their own gradient.", "In 10²¹ V/m², Vzz comes out as +16.2 (asymmetry 0.58) at Pt. That isn't given as a value, since it's what is left of large parts that cancel, on which our codes have disagreed.", "By Löwdin's projections, O1's p orbital along the axis of Vzz holds 1.70 electrons, and the two across it 1.66 each on average; O2's p orbital along the axis of Vzz holds 1.53 electrons, and the two across it 1.73 each on average. These counts move charge from anions to cations, so they compare only between sites with like neighbours, and to about 0.03 electron. In our tests an imbalance of under 0.2 electron followed the gradient poorly.", "The remaining notes are on the crystal's structure and ground state.", "The ground state's band edges weren't searched for again with spin–orbit coupling, so its gap with that may be too wide."]}, "run_times": {"this_property": ["Our DFT code, r²SCAN single point with electric field gradients (18 atoms, 144 k-points): 18 s on 4 vCPUs (AMD EPYC).", "Our DFT code, r²SCAN single point (18 atoms, 144 k-points): 19 s on 4 vCPUs (AMD EPYC).", "Together these used 2.5 vCPU-minutes."]}}